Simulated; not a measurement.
{"formula": "Ta2Cr4Ge3C3", "space_group": "C2/c", "property": "magnetic ground state among collinear orders", "method": {"name": "r²SCAN", "program": "dft", "known_error": "On metals of V to Ni other than oxides and halides in our tests, it told rightly whether a magnet has a net moment or is an antiferromagnet in 82 of 96, made strong magnets' net moments 14% too large on average, and gave moments to 13 of 22 that have no magnetic order. Its competing phases and elements may have used any of our builds. Put on one zero, their energies agreed within 0.13 meV per atom in nine of ten, but about one magnetic run in fifty ended in another state."}, "notes": ["The moments are spins alone, and a site's is that within a sphere whose radius is about 0.4 of its atom's shortest bond.", "A label such as Cr1 counts that element's sites, in the structure's order.", "The values with spin–orbit coupling rest on a further run, with no atom moved and the spins started along c. All the others leave it out.", "r²SCAN puts the magnetic metals Cr, Fe and Co too low in energy beside many of their compounds, so one that has been made can seem unstable, most of all where that element is among its competing phases.", "Plain r²SCAN's moments in the antiferromagnetic metals that we tested were about right where the measured ones are large, but 1 to 2 μB too high where those are about 2 μB or less. Plain r²SCAN also gives moments, small or large, to many metals that have no magnetic order."], "caution": "Some of these results are doubtful; see the notes after them.", "structure": {"cell": {"a": 9.245, "b": 5.336, "c": 12.41, "beta": 104.38}, "sites": [["Ta", "8f", 0.0507, 0.084, 0.8993], ["Cr", "8f", 0.1117, 0.4178, 0.0863], ["Cr", "8f", 0.2207, 0.4155, 0.4139], ["Ge", "4e", 0, 0.5428, 0.25], ["Ge", "8f", 0.1867, 0.1039, 0.2496], ["C", "4c", 0.25, 0.25, 0], ["C", "8f", 0.084, 0.2518, 0.5002]], "relaxed_in": "r²SCAN", "starting_structure": "a calculated one from the Open Quantum Materials Database"}, "values": {"magnetic_order": "antiferromagnetic", "kind_of_order_is_decided_in_this_method": true, "net_moment_μB_per_formula_unit": 0.0, "site_moments_μB": {"Cr1": [1.7, -1.7], "Cr2": [1.68, -1.68], "Ge1": [0.07, -0.07], "Ge2": [0.07, -0.07]}, "with_spin_orbit": {"sizes_of_spin_moments_μB": {"Cr": 1.69}}, "without_it_on_the_same_k_points": {"sizes_of_spin_moments_μB": {"Cr": 1.69}}, "list_of_orders": [{"order": "parallel spins (2.0 μB on Cr)", "energy_meV_per_magnetic_atom": 0}, {"order": "the ground state's order (spins opposed in all of the Cr1–Cr2 pairs at 2.82 Å, all of the Cr2–Cr2 pairs at 2.82 Å and all of the Cr1–Cr1 pairs at 2.84 Å)", "energy_meV_per_magnetic_atom": 6.0}, {"order": "spins opposed in all of the Cr1–Cr2 pairs at 2.82 Å, all of the Cr2–Cr2 pairs at 2.82 Å and none of the Cr1–Cr1 pairs at 2.84 Å", "energy_meV_per_magnetic_atom": 6.8}]}, "ground_state": {"method": "r²SCAN", "program": "dft", "energy_above_hull_meV_per_atom": 52}, "notes_on_the_results": {"notes": ["By their coarse meshes of k-points, the list's energies can be several meV off.", "Spins are opposed in all of the Cr2–Cr2 pairs at 2.72 Å and in all of the Cr1–Cr1 pairs at 2.72 Å. The spins form (001) layers 2.1 to 3.9 Å apart, two up and two down.", "This is the lowest state found from 23 collinear starts. The list's distances and energies, per Cr, are from rougher runs with fewer k-points, on the structure relaxed from parallel spins. With the two compared states relaxed and with the full k-points, this state lies 37 meV per Cr below parallel spins. The list leaves out further states, from +19.3 up.", "By our own fit to the orders' energies, the couplings compete. So a non-collinear order, which this search leaves out, may be lower.", "This order ends lower than in the list, after a relaxation that strains the crystal by up to 3.3% and shifts atoms by up to 0.05 Å."]}}